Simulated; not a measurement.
{"material": "Al0.67Sc0.33N with Ga on 16.7% of the cation sites, as a (0001) film at +2% biaxial strain", "wanted": "its permittivity, stiffness and piezoelectric constants", "series": ["Al0.67Sc0.33N with 8 X on cation sites, in a cell of 48 formula units, as a film at +2% strain: the element X changes", "Al0.67Sc0.33N with n Ga on cation sites, in a cell of 48 formula units, as a film at +2% strain: the number n changes", "Al0.67Sc0.33N with 8 Ga on cation sites, in a cell of 48 formula units, as a film: the strain changes"], "method": "Plane-wave PAW DFT in our DFT code, at 0 K, in a neutral periodic cell of 48 formula units, Al24Sc16Ga8N48, with a smooth cutoff centred at 570 eV (510 in HSE06). Structures were searched with the learned potential PET-MAD, and relaxed on the forces of r²SCAN+rVV10. The cations are in one fixed quasi-random arrangement. The film is a bulk cell with no surfaces, whose plane is held at this strain from the same composition's stress-free wurtzite phase (positive is tensile). Its height is free. Values in r²SCAN, PBEsol and LDA are each relaxed again in that functional, on its own lattice. Gaps are between the last filled and the first empty level on four k-points that include Γ, after a search for lower electronic states, and HSE06's are on the r²SCAN+rVV10 structures. Optical permittivities and Born charges are by perturbation theory, on k-points that our DFT code refines. The ions' harmonic response, the stiffness and the Berry phases are by finite differences on the k-point (¼, ¼, ¼).", "definitions": "Permittivities are relative and at fixed strain, stiffnesses are at fixed field, and piezoelectric constants are the proper ones. All are those of one domain, with no part from moving walls, hopping defects or a change of phase. Axis 3 is c, from a cation to the anion that it bonds along c, and the tensors are averaged about it. d33f = e33/C33 and e31f = e31 − e33·C13/C33 are a clamped film's, kt² = e33²/(e33² + ε₀·ε33·C33), and the sound speed is the longitudinal one at open circuit. Stiffnesses are the slopes of the stress in the strained state, and C13 is that of σ3. The effective polar frequency is that at which one vibration with all the Born charges' strength would give the ions' part of the permittivity. The shifts are means along axis 3, for a field or a strain along it, and linearity is tested only there. Coordinations are Hoppe's effective ones.", "known_errors": ["Mean errors of r²SCAN+rVV10 against measurements at room temperature, with marks that were set beforehand: undoped wurtzites' stiffness, 5% on 15 values (mark 10%); undoped wurtzites' piezoelectric constants, 17% on 6 values (mark 20%); undoped wurtzites' static permittivity, 8% on 5 values (mark 15%); AlScN's stiffness, 5% on 14 values (mark 10%) and 8% on 6 changes with doping (mark 50%); AlScN's piezoelectric constants e, 10% on 11 values (mark 20%) and 22% on 2 changes with doping (mark 50%); AlScN's piezoelectric constants d, 13% on 7 values (mark 30%); d33 in wurtzite alloys other than AlScN, 57% on 4 values (mark 30%), which misses; their gain in d33, 37% on 6 changes with doping (mark 50%); AlN alloys' coupling, 36% on 7 values (mark 30%) and 65% on 2 changes with doping (mark 50%), which misses; AlN alloys' sound speed, 6% on 5 values (mark 7%) and 20% on 3 changes with doping (mark 50%); AlN alloys' static permittivity, 19% on 8 values (mark 20%); wurtzites' optical permittivity, 12% on 11 values (mark 10%) and 37% on 5 changes with doping (mark 50%), which misses.", "For AlN and its alloys alone, the sizes were off by these amounts: static permittivity −35 to +15% (9 values); constants e −13 to +24% (14 values); constants d −22 to +28% (9 values); coupling −4 to +94% (7 values); stiffness −16 to +14% (19 values); optical permittivity −6 to −3% (3 values).", "Most alloys' measured values are films' or resonators', and laboratories differ by up to about half, so that error may not all be the method's. Strained films, GaN's piezoelectric constants and hosts other than AlN, GaN and ZnO weren't checked against measurements.", "Against denser k-meshes, in three alloys, the semilocal permittivities, stiffnesses and e33 moved by 0.2% at most, and the shears' e by under 2%.", "In 8 polar cells VASP, along our DFT code's patterns of shifts, differed on average by 12.6% in the ions' part of ε33, 1.2% in e33 and 0.3% in C33.", "In 12 nitride alloys, the standard deviation between two or three quasi-random arrangements was 0 to 8% in e33, 1 to 12% in d33f and 0 to 5% in ε33."], "phases": {"wurtzite": {"static_permittivity_33": {"r²SCAN+rVV10": 15.0, "r²SCAN": 14.9, "PBEsol": 16.26, "LDA": 16.13}, "static_permittivity_11": {"r²SCAN+rVV10": 10.08, "r²SCAN": 10.14, "PBEsol": 10.66, "LDA": 10.43}, "optical_permittivity_33": {"r²SCAN+rVV10": 5.48, "r²SCAN": 5.46, "PBEsol": 6.03, "LDA": 5.96}, "optical_permittivity_11": {"r²SCAN+rVV10": 5.22, "r²SCAN": 5.2, "PBEsol": 5.67, "LDA": 5.62}, "e33_C_per_m2": {"r²SCAN+rVV10": 3.07, "r²SCAN": 2.95, "PBEsol": 3.27, "LDA": 3.44}, "e31_C_per_m2": {"r²SCAN+rVV10": -0.66, "r²SCAN": -0.61, "PBEsol": -0.69, "LDA": -0.75}, "e15_C_per_m2": {"r²SCAN+rVV10": -0.13, "r²SCAN": -0.12, "PBEsol": -0.14, "LDA": -0.16}, "d33f_pm_per_V": {"r²SCAN+rVV10": 17.61, "r²SCAN": 16.7, "PBEsol": 21.38, "LDA": 21.93}, "e31f_C_per_m2": {"r²SCAN+rVV10": -2.88, "r²SCAN": -2.66, "PBEsol": -3.36, "LDA": -3.68}, "thickness_coupling_kt2_percent": {"r²SCAN+rVV10": 28.9, "r²SCAN": 27.2, "PBEsol": 32.7, "LDA": 34.6}, "C33_GPa": {"r²SCAN+rVV10": 174, "r²SCAN": 177, "PBEsol": 153, "LDA": 157}, "C11_GPa": {"r²SCAN+rVV10": 289, "r²SCAN": 287, "PBEsol": 276, "LDA": 291}, "C12_GPa": {"r²SCAN+rVV10": 137, "r²SCAN": 132, "PBEsol": 136, "LDA": 147}, "C13_GPa": {"r²SCAN+rVV10": 126, "r²SCAN": 123, "PBEsol": 125, "LDA": 133}, "C44_GPa": {"r²SCAN+rVV10": 110, "r²SCAN": 109, "PBEsol": 103, "LDA": 109}, "sound_speed_along_c_km_per_s": {"r²SCAN+rVV10": 8.03, "r²SCAN": 8.02, "PBEsol": 7.72, "LDA": 7.84}, "gap_eV": {"r²SCAN+rVV10": 3.21, "r²SCAN": 3.28, "PBEsol": 2.73, "LDA": 2.65, "HSE06": 4.08}, "lattice_constants_A": {"r²SCAN+rVV10": [3.335, 4.918], "r²SCAN": [3.338, 4.941], "PBEsol": [3.339, 4.895], "LDA": [3.314, 4.835]}, "what_explains_them_in_r²SCAN+rVV10": {"c_over_a": 1.475, "mean_u": 0.4047, "least_and_most_buckling_of_a_column_A": [0.28, 0.58], "volume_per_cation_site_A3": 23.69, "density_g_per_cm3": 3.793, "by_element": {"Al": {"coordination": 4.0, "bond_A": 1.918, "bader_charge_e": 2.49, "born_charge_11_33_e": [2.66, 2.77], "shift_against_N_pm_per_MV_per_cm": 0.31, "shift_against_N_pm_per_percent_of_strain": 1.35}, "Sc": {"coordination": 4.0, "bond_A": 2.096, "bader_charge_e": 1.89, "born_charge_11_33_e": [3.0, 3.37], "shift_against_N_pm_per_MV_per_cm": 0.56, "shift_against_N_pm_per_percent_of_strain": 2.49}, "Ga": {"coordination": 4.0, "bond_A": 1.978, "bader_charge_e": 1.63, "born_charge_11_33_e": [2.69, 2.92], "shift_against_N_pm_per_MV_per_cm": 0.36, "shift_against_N_pm_per_percent_of_strain": 1.16}, "N": {"coordination": 3.8, "bond_A": 1.971, "bader_charge_e": -2.15, "born_charge_11_33_e": [-2.78, -3.0]}}, "mean_stress_in_the_plane_GPa": 5.4, "effective_polar_frequency_11_33_per_cm": [573, 441], "ions'_part_of_the_permittivity_33": {"linear": 9.52, "between fields of ±1 MV/cm": 9.51}, "with_the_ions_clamped": {"e33_C_per_m2": -0.46, "C33_GPa": 340}, "ions'_part_of_e33_C_per_m2": {"linear": 3.52, "between strains of ±0.5%": 3.53}}}}, "changes": {"from": "Al0.67Sc0.33N with Ga on 16.7% of the cation sites, as a (0001) film at 0% biaxial strain", "the wurtzite phase's static permittivity along c": {"r²SCAN+rVV10": 1.95, "r²SCAN": 1.87, "PBEsol": 2.35, "LDA": 2.41, "methods_agree_on_the_sign": "yes"}, "the wurtzite phase's e33, in C/m²": {"r²SCAN+rVV10": 0.73, "r²SCAN": 0.72, "PBEsol": 0.84, "LDA": 0.84, "methods_agree_on_the_sign": "yes"}, "the wurtzite phase's d33 with its plane clamped, in pm/V": {"r²SCAN+rVV10": 6.82, "r²SCAN": 6.56, "PBEsol": 9.05, "LDA": 8.96, "methods_agree_on_the_sign": "yes"}, "the wurtzite phase's thickness coupling kt², in %": {"r²SCAN+rVV10": 11.0, "r²SCAN": 10.8, "PBEsol": 13.1, "LDA": 12.9, "methods_agree_on_the_sign": "yes"}, "the wurtzite phase's C33, in GPa": {"r²SCAN+rVV10": -43, "r²SCAN": -43, "PBEsol": -44, "LDA": -43, "methods_agree_on_the_sign": "yes"}}, "r²SCAN+rVV10_structure_of_the_wurtzite_phase": {"cell_A": [[10.005, 0.0, 0.0], [0.0, 11.553, 0.0], [0.0, 0.0, 9.835]], "fractional_positions": {"Al": "0.9995 0.0100 0.0030; 0.1662 0.2421 0.0038; 0.9975 0.1596 0.2527; 0.9943 0.0072 0.5052; 0.9940 0.1685 0.7552; 0.1570 0.9261 0.2566; 0.9902 0.4945 0.5102; 0.9971 0.6708 0.7466; 0.1593 0.9217 0.7513; 0.3333 0.1676 0.2622; 0.5058 0.4060 0.2638; 0.5113 0.2477 0.5029; 0.3410 0.4961 0.0119; 0.5002 0.7479 0.0021; 0.5099 0.9198 0.2575; 0.5128 0.7500 0.5049; 0.5040 0.9120 0.7493; 0.8336 0.2433 0.0040; 0.6694 0.1607 0.2570; 0.8324 0.2488 0.5036; 0.6743 0.1647 0.7510; 0.8367 0.9226 0.2560; 0.6769 0.5005 0.5026; 0.8403 0.9241 0.7507", "Sc": "0.1606 0.4103 0.2347; 0.9979 0.4981 0.9810; 0.1618 0.7560 0.9979; 0.1575 0.7551 0.4902; 0.3326 0.9989 0.0004; 0.5005 0.2520 0.9973; 0.3362 0.9967 0.4852; 0.3294 0.1647 0.7324; 0.5053 0.4177 0.7355; 0.3387 0.6724 0.2421; 0.3302 0.4953 0.4836; 0.3336 0.6686 0.7437; 0.6695 0.9998 0.9917; 0.8317 0.4106 0.2432; 0.8351 0.7578 0.9887; 0.6700 0.6686 0.2414", "Ga": "0.1522 0.2534 0.5017; 0.1646 0.4132 0.7583; 0.9930 0.6718 0.2572; 0.6730 0.9994 0.5067; 0.8305 0.4110 0.7545; 0.6590 0.4958 0.0047; 0.8281 0.7518 0.5072; 0.6721 0.6685 0.7567", "N": "0.9975 0.0024 0.1970; 0.1651 0.2292 0.1981; 0.9902 0.1655 0.4458; 0.1438 0.4155 0.4461; 0.9994 0.0077 0.6972; 0.1463 0.2532 0.6999; 0.9992 0.1717 0.9487; 0.1821 0.4071 0.9670; 0.9947 0.5135 0.1903; 0.1579 0.7633 0.2177; 0.9842 0.6550 0.4587; 0.1480 0.9303 0.4470; 0.9977 0.5021 0.7102; 0.1536 0.7593 0.7079; 0.9997 0.6683 0.9360; 0.1530 0.9297 0.9450; 0.3364 0.0010 0.2255; 0.5016 0.2436 0.2141; 0.3356 0.1812 0.4605; 0.5188 0.4096 0.4607; 0.3337 0.9837 0.7026; 0.5165 0.2404 0.6972; 0.3243 0.1695 0.9446; 0.4949 0.4246 0.9469; 0.3476 0.4888 0.2143; 0.5042 0.7672 0.1930; 0.3462 0.6766 0.4600; 0.5183 0.9082 0.4493; 0.3208 0.4947 0.6944; 0.5148 0.7539 0.6968; 0.3404 0.6589 0.9695; 0.4996 0.9019 0.9405; 0.6696 0.0008 0.2066; 0.8335 0.2322 0.1965; 0.6711 0.1661 0.4506; 0.8329 0.4117 0.4578; 0.6703 0.9995 0.7094; 0.8337 0.2451 0.6967; 0.6773 0.1718 0.9419; 0.8198 0.4041 0.9569; 0.6532 0.4901 0.2033; 0.8415 0.7657 0.2005; 0.6673 0.6632 0.4537; 0.8390 0.9196 0.4514; 0.6822 0.5083 0.6949; 0.8368 0.7585 0.7100; 0.6575 0.6618 0.9594; 0.8492 0.9307 0.9405"}}, "run_times": ["one phase's search with PET-MAD, and its r²SCAN+rVV10 relaxations in our DFT code, 2 runs (96 atoms): 183 to 266 s each on 4 vCPUs (AMD EPYC).", "one phase's r²SCAN+rVV10 relaxations in our DFT code as a clamped film, with starts and steps from PET-MAD (96 atoms): 100 s on 8 vCPUs (AMD EPYC).", "r²SCAN+rVV10 relaxations and responses to fields and strains, for 1 phase, in our DFT code (96 atoms): 660 s on 16 vCPUs (AMD EPYC).", "the phases relaxed again in r²SCAN, in our DFT code, with steps from PET-MAD (96 atoms): 71 s on 8 vCPUs (AMD EPYC).", "r²SCAN relaxations and responses to fields and strains, for 1 phase, in our DFT code (96 atoms): 399 s on 16 vCPUs (AMD EPYC).", "the phases relaxed again in PBEsol, in our DFT code, with steps from PET-MAD (96 atoms): 49 s on 8 vCPUs (AMD EPYC).", "PBEsol relaxations and responses to fields and strains, for 1 phase, in our DFT code (96 atoms): 511 s on 16 vCPUs (AMD EPYC).", "the phases relaxed again in LDA, in our DFT code, with steps from PET-MAD (96 atoms): 66 s on 8 vCPUs (AMD EPYC).", "LDA relaxations and responses to fields and strains, for 1 phase, in our DFT code (96 atoms): 423 s on 16 vCPUs (AMD EPYC).", "HSE06 single points in our DFT code, with a search for lower electronic states (96 atoms): 12 s on one H200."]}